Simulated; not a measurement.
{"formula": "Mg4NiPt3", "space_group": "I4/mmm", "property": "surface energy and work function", "of": {"face": "(1 0 1)", "terminations": ["Ni, with Mg at 0.52 Å beneath it as cut", "Mg, with Pt at 0.52 Å, Mg at 1.06 Å, Pt at 1.58 Å, Mg at 2.10 Å and Pt at 2.64 Å beneath it as cut"]}, "method": {"name": "r²SCAN on a slab", "program": "dft", "known_error": "In our r²SCAN tests, work functions were 0.2 eV too low on average and up to 0.7 (37 faces of 16 crystals), and five elements' mean surface energies within 21% of measurement; compounds' are untested."}, "notes": ["The slab has no spin, so any moment that Ni would take up at the face is left out.", "The surface stress is rough: in our test on one face of a metal, it went from 0.8 to 1.9 N/m with the mesh and the thickness.", "The cut breaks 20.9 Mg–Pt (2.69 to 2.72 Å), 17.4 Mg–Mg (2.98 to 3.16 Å), 13.9 Mg–Ni (2.69 Å), 10.4 Ni–Pt (2.97 to 3.16 Å) and 7.0 Pt–Pt (3.16 Å) bonds per nm², for the two new faces together.", "The slab's two sides differ, so its energy and stress are their means, and any pair of numbers is in the order of the terminations.", "The slab is bare and stoichiometric. A learned potential (PET-OMat) chose its cut and starting positions, from which r²SCAN relaxed it, with its middle held. A reconstruction may have been missed, and no other thickness was tried.", "The values leave out spin–orbit coupling."], "structure": {"cell": {"a": 4.475, "c": 12.03}, "sites": [["Mg", "8g", 0, 0.5, 0.1237], ["Ni", "2a", 0, 0, 0], ["Pt", "2b", 0, 0, 0.5], ["Pt", "4e", 0, 0, 0.2471]], "relaxed_in": "r²SCAN", "starting_structure": "a calculated one from the Alexandria database", "slab": {"atoms": 24, "thickness_A": 12.6, "surface_cell": {"a": 4.47, "b": 6.8, "gamma": 109.2}}}, "values": {"mean_surface_energy_J_per_m2": 1.52, "work_function_eV": [4.25, 3.78], "mean_tensile_surface_stress_averaged_over_directions_N_per_m": 1.3, "outer_atoms_move_out_from_slab_middle_A": [{"Ni": -0.41}, {"Mg": -0.08}]}, "ground_state": {"method": "r²SCAN", "program": "dft", "energy_above_hull_meV_per_atom": 42, "magnetic_order": "none"}, "notes_on_the_results": {"notes": ["Another cut of this face gives 1.48 J/m²."]}, "run_times": {"this_property": ["The learned potential PET-OMat, first guess at the structure, which DFT may not use (8 atoms): 8 s on 4 vCPUs (AMD EPYC).", "The learned potential PET-OMat, screening and relaxations of candidate slabs, 3 runs (at most 112 atoms): from 48 s (1 face) to 4.0 min (14 faces) on 16 vCPUs, summing to 5.8 min.", "r²SCAN relaxation in a fixed cell, 6 runs (cell with vacuum): from 16 s (24 atoms, 81 k-points, 4 steps) to 3.5 min (48 atoms, 30 k-points, 7 steps) on 16 vCPUs, summing to 6.8 min.", "r²SCAN single point, 9 runs: from 21 s (24 atoms, 169 k-points, cell with vacuum) to 4.0 min (48 atoms, 56 k-points, cell with vacuum) on 16 vCPUs, summing to 12 min.", "r²SCAN single point, 2 runs (8 atoms): 39 s (1,859 k-points) and 61 s (1,664 k-points) on 4 vCPUs (AMD EPYC).", "Together these used 6.8 vCPU-hours.", "These runs were for 6 cuts of its faces together."]}}